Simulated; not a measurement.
{"formula": "CrPaSe4", "space_group": "C2/c", "property": "magnetic ground state among collinear orders", "method": {"name": "r²SCAN", "program": "dft", "known_error": "On insulators without a U in our tests, it told rightly whether a magnet has a net moment or is an antiferromagnet in 124 of 135, missed measured ordered moments by 0.4 μB on average, and gave an order to 9 of 22 that really have none. Its competing phases and elements may have used any of our builds. Put on one zero, their energies agreed within 0.13 meV per atom in nine of ten, but about one magnetic run in fifty ended in another state."}, "notes": ["The moments are spins alone, and a site's is that within a sphere whose radius is about 0.4 of its atom's shortest bond.", "A label such as Se1 counts that element's sites, in the structure's order.", "The values with spin–orbit coupling rest on a further run, with no atom moved and the spins started along c. All the others leave it out.", "Few compounds of Pa have been made, so a missing competing phase is likelier than usual."], "caution": "Some of these results are doubtful; see the notes after them.", "values": {"magnetic_order": "ferromagnetic", "kind_of_order_is_decided_in_this_method": true, "net_moment_μB_per_formula_unit": 3.0, "magnetisation_T": 0.25, "site_moments_μB": {"Cr": 2.87, "Pa": 0.13, "Se1": -0.05, "Se2": -0.08}, "with_spin_orbit": {"sizes_of_spin_moments_μB": {"Cr": 2.88}, "net_spin_moment_μB_per_formula_unit": 2.99}, "without_it_on_the_same_k_points": {"sizes_of_spin_moments_μB": {"Cr": 2.87}, "net_spin_moment_μB_per_formula_unit": 3.0}, "list_of_orders": [{"order": "parallel spins", "energy_meV_per_magnetic_atom": 0}, {"order": "spins opposed in none of the Cr–Cr pairs at 3.78 Å and 1/4 at 5.81 Å", "energy_meV_per_magnetic_atom": 3.2}, {"order": "spins opposed in none of the Cr–Cr pairs at 3.78 Å and half at 5.81 Å", "energy_meV_per_magnetic_atom": 6.1}, {"order": "spins opposed in none of the Cr–Cr pairs at 3.78 Å and all at 5.81 Å", "energy_meV_per_magnetic_atom": 7.7}, {"order": "spins opposed in all of the Cr–Cr pairs at 3.78 Å and none at 5.81 Å", "energy_meV_per_magnetic_atom": 23}]}, "structure": {"cell": {"a": 8.148, "b": 13.519, "c": 6.403, "beta": 127.12}, "sites": [["Cr", "4e", 0, 0.0741, 0.25], ["Pa", "4e", 0, 0.6358, 0.25], ["Se", "8f", 0.1456, 0.2137, 0.1468], ["Se", "8f", 0.2505, 0.036, 0.7354]], "relaxed_in": "r²SCAN", "starting_structure": "a calculated one from the Alexandria database"}, "ground_state": {"method": "r²SCAN", "program": "dft", "energy_above_hull_meV_per_atom": 44}, "notes_on_the_results": {"notes": ["By their coarse meshes of k-points, the list's energies can be several meV off.", "This is the lowest state found from 11 collinear starts. The list's distances and energies, per Cr, are from rougher runs with fewer k-points, on the structure relaxed from parallel spins. With the full k-points, and relaxed only where that promised a gain, the best other state of short period (spins opposed in none of the pairs at 3.78 Å and half at 5.81 Å) lies 6.1 meV per Cr higher. An order that turns over less often, as with two layers up and two down, or unevenly, as with one spin in four, lies closer to parallel spins, at +3.2 meV per Cr with the full k-points, but isn't counted as the best other state. The gap depends on the magnetic order: on the k-points of the final runs in r²SCAN, an order with opposed spins at +6.1 meV per Cr has a gap about 0.3 eV wider than the given order's. The list leaves out further states, from +14.6 up.", "Without a U, the gap in r²SCAN of a compound with moments on an open d shell can be several times too narrow."]}}